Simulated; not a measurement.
{"property": "adsorption energy", "adsorbate": "C2H4", "adsorbate_name": "ethylene", "adsorbate_formula": "C2H4", "surface": "bare amorphous InGaZnO₄", "definition": "The energy of the slab with one adsorbate, less those of the relaxed clean slab and the free adsorbate, so that a negative one means binding. It has no zero-point, thermal or spin–orbit term.", "method": "Plane-wave PAW DFT, with a dipole correction and Gaussian smearing of 0.01 eV, extrapolated to none. r²SCAN+rVV10 relaxed the slabs at a cutoff of 570 eV with the Γ point. rev-vdW-DF2, RPBE-D3, HSE06-D3 and ωB97M-V are self-consistent single points on those structures, at 510 eV (570 for ωB97M-V). D3 is the dftd3 library's, with zero damping for RPBE and Becke–Johnson damping for HSE06. The free adsorbate is in a box, at Γ. The DFT code's cutoffs are the middle of a smooth edge, and its single points have its search for lower electronic states. The slab's runs have no spin, and that with the adsorbate was tested for a magnetic state.", "slab": "The slab was cut from a glass that the learned potential PET-MAD-S 1.6 quenched from the melt, and that r²SCAN+rVV10 relaxed to zero stress. Its lower part is held, and carries three split water molecules. That potential placed the water, and annealed the slab, and r²SCAN+rVV10 then chose among several forms. Its cell has 51 O, 12 Zn, 12 In, 12 Ga and 6 H, and one adsorbate on one side, which is 0.86 per nm².", "search": "The learned potential PET-MAD with D3 proposed poses from 80 starts and 48 further moves. DFT took a few steps in 2 trials, and went on to relax 2. The search was for the whole molecule, and didn't look for its reactions, whose products may lie much lower. Starts were put in contact, so a barrier may lie between the gas and a structure here.", "known_errors": "Against 25 measured energies of small molecules on bare MgO, TiO₂ and ZnO, r²SCAN+rVV10 passed our check. It missed them by 0.12 eV on average (20% of their mean), always binding too strongly, and changes between like cases by 0.08 eV (23%). The other methods' errors in the energies were 9% in rev-vdW-DF2, 17% in RPBE-D3, 24% in HSE06-D3 and 19% in ωB97M-V. None of those faces was a glass, so this case counts as unchecked. In 76 adsorptions of molecules on silicon and, less often, its oxide and nitride, mostly weak ones, the mean differences from our values corrected to CCSD(T) were 8% (0.05 eV) for r²SCAN+rVV10, 10% for rev-vdW-DF2, 12% for ωB97M-V, 15% for RPBE-D3 and 17% for HSE06-D3. In 70 random cases, two searches that were at least as thorough as this one differed by over 0.05 eV in five (by up to 1.2 eV, or about 50%), and in a sixth only one of them found a minimum with the molecule whole. So a lower structure is missed in a few per cent or more. In 25 cases, 1.3 to 2 times the area moved the energy by 0.02 eV on average (1%), and 0.19 at most. In 27 cases on nine crystalline faces, a slab half as thick again moved it by 0.01 eV on average (1%) and 0.08 at most, but on rutile TiO₂(110) the thickness moved it by up to 0.3 eV (12%). ", "notes": ["This is one patch of 1.2 nm² of one glass, whose sites differ from each other and from other patches'."], "adsorption_energy_eV": {"r²SCAN+rVV10": -1.36, "rev-vdW-DF2": -1.18, "RPBE-D3": -1.04, "HSE06-D3": -1.48, "ωB97M-V": -1.3}, "agreement": "The 5 functionals agree on the sign. They span 0.44 eV, or 32% of r²SCAN+rVV10's value.", "in_r²SCAN+rVV10": {"geometry": {"about": "A bond here is a distance within 0.4 Å of the sum of two covalent radii, or 0.3 Å with H.", "binding": "1 of its C is bonded to 1 Ga of the surface; 1 of its C is bonded to 1 O of the surface. Within the slab 1 Ga–O bond opened.", "bonds_to_the_surface": {"adsorbate C (which had bonds to 1 C and 2 H) to surface Ga (which had bonds to 4 O)": {"ang": [1.95], "bond_index_ICOBI": [0.83]}, "adsorbate C (which had bonds to 1 C and 2 H) to surface O (which had bonds to 2 Ga)": {"ang": [1.41], "bond_index_ICOBI": [0.97]}}, "height_of_its_lowest_C_over_the_outermost_O_ang": 0.07, "its_most_changed_bonds_free_and_adsorbed_ang": {"C–C": [[1.325, 1.531]], "C–H": [[1.083, 1.103], [1.084, 1.096], [1.083, 1.094], [1.084, 1.093]]}, "largest_move_in_the_slab_but_for_H_ang": {"O": 1.29}, "shortest_distance_to_its_periodic_images_ang": 8.02}, "parts_of_the_energy_eV": {"straining_the_slab": 3.25, "straining_the_adsorbate": 3.69, "joining_the_two_in_those_shapes": -8.3}, "rVV10's_term_within_the_whole_eV": -0.16, "bader_charges_e": {"net_on_the_adsorbate's_atoms": 0.23, "at_its_closest_bonds_before_and_after": {"surface Ga (which had bonds to 4 O)": [1.89, 1.67], "adsorbate C (which had bonds to 1 C and 2 H)": [-0.03, -0.37], "surface O (which had bonds to 2 Ga)": [-1.22, -1.2]}}, "dipole_of_the_free_adsorbate_debye": 0.0, "shift_of_the_vacuum_level_on_adsorption_eV": -0.21, "vibrations": {"about": "Harmonic and unscaled. The slab is fixed but for atoms bonded to the adsorbate (unless 6.5 or more times as heavy as their partner), so some modes are partly the slab's. The zero-point change is with all of it fixed. The adsorbed list has only modes with over 12% of their kinetic energy on the adsorbate. Modes against the surface are rough, and those under 100 cm⁻¹ aren't listed.", "free_per_cm": [3224, 3194, 3133, 3119, 1683, 1470, 1380, 1245, 1078, 973, 967, 831], "adsorbed_per_cm": [3082, 3028, 2999, 2902, 1503, 1426, 1376, 1299, 1189, 1161, 1065, 969, 925, 742, 567, 539, 447, 282, 258, 225, 209, 149, 121], "change_of_zero_point_energy_on_adsorption_eV": 0.13}, "other_relaxed_structures": [{"binding": "1 of its C is bonded to 1 Zn of the surface; 1 of its C is bonded to 1 O of the surface.", "closest_bonds": ["adsorbate C (which had bonds to 1 C and 2 H) to surface Zn (which had bonds to 3 O), 2.00 Å", "adsorbate C (which had bonds to 1 C and 2 H) to surface O (which had bonds to 2 Ga), 1.48 Å"], "energy_from_the_same_zero_eV": -0.81}], "structure": {"about": "In Å, from the slab's nearest atom, with z along the outward normal.", "cell_ang": [[10.829, 0.0, 0.0], [0.318, 10.751, 0.0], [0.0, 0.0, 32.0]], "adsorbate": ["C -1.46 1.97 -0.25", "C -0.36 1.25 0.54", "H -2.37 1.36 -0.25", "H -1.70 2.93 0.23", "H 0.52 1.91 0.65", "H -0.72 1.05 1.56"], "nearest_atoms_of_the_slab": ["O 0.00 0.00 0.00", "Ga -0.90 2.28 -2.09", "Ga 0.96 -0.12 -1.50", "O 0.44 1.08 -2.77", "O -5.10 1.97 -2.01", "O -0.14 3.90 -2.58", "O -1.90 1.77 -3.59", "Zn -3.76 1.73 -3.37", "O 2.85 0.04 -1.27", "Zn 1.71 4.06 -2.34"]}}, "orbital_levels_from_the_vacuum_eV": {"about": "A thin slab's edges differ from a thick crystal's, and may be those of either face. An empty level within 1.2 eV of the vacuum is left out.", "r²SCAN+rVV10": {"clean_slab_over_the_whole_zone": {"highest_filled": -7.22, "lowest_empty": -5.28}, "free_adsorbate": {"highest_filled": -6.95}, "with_the_adsorbate_on_the_mesh": {"highest_filled": -6.82, "lowest_empty": -5.02, "shares_of_those_on_the_adsorbate": [0.23, 0.01]}}, "HSE06": {"clean_slab_over_the_whole_zone": {"highest_filled": -8.01, "lowest_empty": -4.99}, "free_adsorbate": {"highest_filled": -7.51}, "with_the_adsorbate_on_the_mesh": {"highest_filled": -7.57, "lowest_empty": -4.76, "shares_of_those_on_the_adsorbate": [0.41, 0.01]}}}, "runs_below": "They are those on the slab with its adsorbate, and any that ran out of memory. The references' had like inputs, and are left out with their warnings. The first steps were stopped after six on purpose, which the DFT code can call a failure.", "run_times": ["search for poses with the learned potential PET-MAD-S 1.6.0 and D3 (99 atoms): 1,041 s on 16 vCPUs (AMD EPYC).", "r²SCAN+rVV10 first steps from several poses in the DFT code (99 atoms): 120 s on 8 vCPUs (AMD EPYC).", "r²SCAN+rVV10 relaxation, 2 runs (99 atoms): 59 to 71 s each on 8 vCPUs (AMD EPYC, Intel Xeon).", "r²SCAN+rVV10 forces at displaced structures, for vibrations, in the DFT code (99 atoms): 1,485 s on 8 vCPUs (AMD EPYC).", "r²SCAN+rVV10 single point, 2 runs (99 atoms): 130 to 494 s each on 8 vCPUs (AMD EPYC, Intel Xeon).", "rev-vdW-DF2 and RPBE single points (99 atoms): 49 s on 8 vCPUs (Intel Xeon).", "HSE06 single point (99 atoms): 338 s on 8 vCPUs (AMD EPYC).", "ωB97M-V single point (99 atoms): 1,045 s on 8 vCPUs (Intel Xeon)."]}